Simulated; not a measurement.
{"formula": "Mn15CrO32", "space_group": "C2/m", "property": "magnetic ground state among collinear orders", "method": {"name": "r²SCAN+U (U = 1.7 eV on Mn and 1 eV on Cr)", "program": "dft", "known_error": "On oxides and halides with a U in our tests, it told rightly whether a magnet has a net moment or is an antiferromagnet in 158 of 184, missed measured ordered moments by 0.3 μB on average, and gave an order to 10 of 11 that really have none. Its competing phases and elements may have used any of our builds. Put on one zero, their energies agreed within 0.13 meV per atom in nine of ten, but about one magnetic run in fifty ended in another state."}, "notes": ["The moments are spins alone, and a site's is that within a sphere whose radius is about 0.4 of its atom's shortest bond.", "A label such as Mn1 counts that element's sites, in the structure's order.", "In our tests on oxides, the gap in r²SCAN with a U missed measured ones by 0.5 eV on average, and was about as often too wide as too narrow."], "caution": "Some of these results are doubtful; see the notes after them.", "structure": {"cell": {"a": 11.427, "b": 11.419, "c": 9.89, "beta": 125.24}, "sites": [["Mn", "2a", 0, 0, 0], ["Mn", "4f", 0.25, 0.25, 0.5], ["Mn", "4h", 0, 0.2505, 0.5], ["Mn", "4i", 0.2494, 0, 1], ["Mn", "8j", 0.2498, 0.1249, 0.25], ["Mn", "8j", 0.2493, 0.1253, 0.7494], ["Cr", "2b", 0, 0.5, 0], ["O", "4i", 0.132, 0, 0.2355], ["O", "4i", 0.1463, 0, 0.7643], ["O", "4i", 0.3528, 0, 0.2353], ["O", "4i", 0.3658, 0, 0.7636], ["O", "8j", 0.1317, 0.1399, 0.5139], ["O", "8j", 0.1319, 0.1107, 0.0146], ["O", "8j", 0.132, 0.2506, 0.7353], ["O", "8j", 0.1325, 0.3608, 0.5145], ["O", "8j", 0.134, 0.3898, 0.0158], ["O", "8j", 0.1471, 0.2501, 0.2647]], "relaxed_in": "r²SCAN+U (U = 1.7 eV on Mn and 1 eV on Cr)", "starting_structure": "a calculated one from the Materials Project"}, "values": {"magnetic_order": "ferromagnetic", "kind_of_order_is_decided_in_this_method": true, "net_moment_μB_per_formula_unit": 47.0, "magnetisation_T": 1.04, "site_moments_μB": {"Mn1": 2.7, "Mn2": 2.71, "Mn3": 2.7, "Mn4": 2.7, "Mn5": 2.7, "Mn6": 2.7, "Cr": 1.81, "O1": -0.04, "O2": -0.04, "O3": -0.05, "O4": -0.05, "O5": -0.05, "O6": -0.04, "O7": -0.05, "O8": -0.05, "O9": -0.05, "O10": -0.05}, "list_of_orders": [{"order": "parallel spins", "energy_meV_per_magnetic_atom": 0}, {"order": "Cr opposed to Mn (spins opposed in none of the Mn1–Mn4 pairs at 2.85 Å, none of the Mn2–Mn6 pairs at 2.85 Å, none of the Mn5–Mn6 pairs at 2.85 Å and all of the Cr–Mn4 pairs at 2.86 Å)", "energy_meV_per_magnetic_atom": 2.6}, {"order": "spins opposed in all of the Mn1–Mn4 pairs at 2.85 Å, none of the Mn2–Mn6 pairs at 2.85 Å, none of the Mn5–Mn6 pairs at 2.85 Å and none of the Cr–Mn4 pairs at 2.86 Å", "energy_meV_per_magnetic_atom": 3.2}]}, "ground_state": {"method": "r²SCAN+U", "program": "dft", "energy_above_hull_meV_per_atom": 80}, "notes_on_the_results": {"notes": ["By their coarse meshes of k-points, the list's energies can be several meV off.", "This is the lowest state found from 92 collinear starts. The list's distances and energies, per Mn or Cr atom, are from rougher runs with fewer k-points, on the structure relaxed from parallel spins. With the two compared states relaxed and with the full k-points, the best other state lies 2.2 meV per Mn or Cr atom higher. The gap depends on the magnetic order: on the k-points of the final runs in r²SCAN+U, an order with opposed spins at +2.2 meV per Mn or Cr atom has a gap about 0.3 eV wider than the given order's. The list leaves out further states, from +5.1 up.", "The electrons with a U may settle in several states, and this is the lowest that a search found in this cell."]}}